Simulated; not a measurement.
{"series": "The residual resistivity of nitrides with Ta on sites of the other element, about 12 for each 100 of all the crystal's sites", "what_changes": "the host", "about": "These values are gathered from the members' own records, and the series may have further members that aren't given here. A pair of members is compared in the methods that have both. The methods disagree on it if two put it in opposite orders, each by more than any stated margin, and it's otherwise too close to tell if one is within that margin. Signs are counted likewise. A percentage is null where the mean size is within the margin. Agreement between methods doesn't show that they're right.", "quantities": [{"quantity": "the residual resistivity, in µΩ·cm", "methods_and_checks": ["The Kubo–Greenwood formula on plane-wave DFT in VASP, with our own extrapolation from an added scattering rate η to none, in three random supercells of about 200 sites, with their atoms at rest after relaxations by a learned potential and then PBEsol. The cells' scatter leaves a value unsure by several per cent or more, in all the methods alike, so close members' order is unsure. We didn't calculate whether a crystal would hold so much disorder. We compared about 680 of our results with about 3 defects for each 100 sites, in PBEsol, with the dilute limit by another method and program, which they needn't match exactly. In hosts with ample carriers, about 530 defects with no spin gave a median of 0.99 times that limit, with four fifths between 0.78 and 1.22 times, and all between 0.3 and 2.5. Another 70 weak scatterers, whose limit is under 5 µΩ·cm, gave 0.8 to 2.3 times, and 34 that were run with spin 0.2 to 1.9. In semimetals and other hosts with few carriers, 46 gave 0.1 to 3.3 times. That leaves out the cases that we call unresolved and ten whose guests lay in another place, and no larger amount was compared. The functionals share these errors, so their spread is no bound on them. This method narrowly passed its lab check on crystals. r²SCAN (or PBEsol, for three with moments) was off by a factor of 1.32 on average, where our limit for passing is 1.35, against the measured residual resistivities of 21 crystals with 2 to 26% of vacancies or solutes. It gave 0.6 to 1.3 times the measured value, but 3.5 times for one nitride whose perfect crystal is unstable. It put in the right order all ten pairs that differ only in amount, and whose measured values differ by over 20%. None had interstitials or exchanged atoms, and none was of NiAl, TiN, Ru, Mo, Rh or Ir."], "members": [{"member": "HfN (rock salt), with 12.0 for each 100 of all its sites, which is 24% of its Hf sites", "r²SCAN": 24.9, "PBEsol": 21.0, "LDA": 20.6}, {"member": "TiN (rock salt), with 12.0 for each 100 of all its sites, which is 24% of its Ti sites", "note": "Spin–orbit coupling, which these values lack, could matter for so weak a scatterer, as the cells have 5d atoms. We haven't sized it here, but in our other runs it raised some such defects' resistivities in other hosts by half or more.", "r²SCAN": 3.9, "PBEsol": 3.5, "LDA": 3.6}, {"member": "ZrN (rock salt), with 12.0 for each 100 of all its sites, which is 24% of its Zr sites", "note": "Spin–orbit coupling, which these values lack, could matter for so weak a scatterer, as the cells have 5d atoms. We haven't sized it here, but in our other runs it raised some such defects' resistivities in other hosts by half or more.", "r²SCAN": 8.2, "PBEsol": 7.1, "LDA": 7.2}], "agreement": {"margin": 2.0, "all methods": {"on_each_member's_sign": {"agree": 3, "disagree": 0}, "on_each_pair's_order": {"agree": 3, "disagree": 0}}, "PBEsol against r²SCAN": {"on_each_member's_sign": {"agree": 3, "disagree": 0}, "on_each_pair's_order": {"agree": 3, "disagree": 0}, "mean_difference": -1.8, "mean_absolute_difference_as_percent_of_the_mean_size": 14.6, "mean_absolute_difference_in_changes_between_members_as_percent_of_their_mean_size": 16.7}, "LDA against r²SCAN": {"on_each_member's_sign": {"agree": 3, "disagree": 0}, "on_each_pair's_order": {"agree": 3, "disagree": 0}, "mean_difference": -1.87, "mean_absolute_difference_as_percent_of_the_mean_size": 15.1, "mean_absolute_difference_in_changes_between_members_as_percent_of_their_mean_size": 19.0}}}]}